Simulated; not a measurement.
{"formula": "CuAu8In2", "space_group": "Immm", "property": "plasma frequency and Fermi velocity", "method": {"name": "r²SCAN", "program": "The DFT code and BoltzTraP2 26.3.1", "known_error": "In our tests on 28 metals, its plasma frequencies missed the measured ones by 13% in the median and were mostly too high, most of all in the magnets Fe and FeSn, at 1.7 and 2.6 times the measured."}, "notes": ["BoltzTraP2 interpolated the bands from 9837 irreducible k-points. The sums over the Fermi surface are at 300 K, without spin–orbit coupling. The plasma frequency is Drude's, unscreened. All electrons are taken to have one mean free path λ, which isn't calculated. Correlations that make electrons heavier are left out."], "caution": "The crystal's structure or ground state is in some doubt; see the notes after the results.", "structure": {"cell": {"a": 4.076, "b": 8.141, "c": 12.256}, "sites": [["Cu", "2a", 0, 0, 0], ["Au", "4h", 0, 0.272, 0.5], ["Au", "4j", 0.5, 0, 0.1776], ["Au", "8l", 0, 0.2486, 0.1586], ["In", "4i", 0, 0, 0.3566]], "relaxed_in": "r²SCAN", "starting_structure": "a calculated one from the Alexandria database"}, "values": {"plasma_frequency_eV": 7.16, "rms_fermi_velocity_1e5_m_per_s": 10.7, "resistivity_times_mean_free_path_1e-16_ohm_m2": 10.6, "lowest_plasma_frequency_eV": 6.76, "highest_plasma_frequency_eV": 7.57, "resistivity_times_mean_free_path_along_best_axis_1e-16_ohm_m2": 10.0, "resistivity_times_mean_free_path_along_worst_axis_1e-16_ohm_m2": 11.2}, "ground_state": {"method": "r²SCAN", "program": "dft", "energy_above_hull_meV_per_atom": 14, "magnetic_order": "none"}, "notes_on_the_results": {"notes": ["The plasma frequency is 7.57 eV along b, 7.12 along a and 6.76 along c, with a root mean square of 7.16. On their own k-mesh, these sums have 0.31 states per eV and atom at the Fermi level.", "The resistivity times λ is 10.0 × 10⁻¹⁶ Ω m² along b, 10.6 along a and 11.2 along c, with a harmonic mean of 10.6.", "The remaining notes are on the crystal's structure and ground state.", "The crystal's relaxation moved far from the starting structure."]}, "run_times": {"this_property": ["r²SCAN single point with band energies, 25 runs (11 atoms, 288 k-points): from 17 s (bands at 76 k-points) to 74 s (bands at 895 k-points) on 16 vCPUs (Intel Xeon), summing to 21 min.", "BoltzTraP2, band interpolation and Boltzmann transport, 4 runs (11 atoms, 7 bands): from 11 s (76 irreducible k-points) to 20 s (1,272 irreducible k-points) on 4 vCPUs (AMD EPYC), summing to 58 s.", "BoltzTraP2, band interpolation and Boltzmann transport, 2 runs (11 atoms, 7 bands): 53 s (3,449 irreducible k-points) and 12 min (9,837 irreducible k-points) on 32 vCPUs (AMD EPYC).", "Together these used 13 vCPU-hours."]}}